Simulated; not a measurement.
{"material": "HfO2 with Lu on 12.5% of the cation sites and compensating vacancies on 3.12% of the O sites, stress-free", "series": ["HfO2 with 4 X on cation sites and 2 anion vacancies, in a cell of 32 formula units, stress-free: the element X changes", "Fluorite oxides with 4 Lu on cation sites and 2 anion vacancies, in a cell of 32 formula units, stress-free: the host changes", "HfO2 with 2n Lu on cation sites and n anion vacancies, in a cell of 32 formula units, stress-free: the number n changes"], "method": "Plane-wave PAW DFT in our DFT code, with static nuclei, in a neutral periodic cell of 32 formula units, Hf28Lu4O62. Structures were searched with the learned potential PET-MAD, which also proposed the steps, and relaxed on r²SCAN+rVV10's forces at the k-point (¼, ¼, ¼). Values in r²SCAN, PBEsol and LDA are each relaxed again in that functional, on its own lattice, and HSE06's are single points on the r²SCAN+rVV10 structures. Energies, gaps and charges are taken on four k-points that include Γ, after a search for lower electronic states, which also tries spin in the main method, and in the others if the gap is narrow. A gap is between the last filled and the first empty level there, a defect's included. The smooth cutoff is centred at 570 eV, or 510 eV in HSE06. The cell's edges are free and its angles held, but for the monoclinic phase's own. The polar phase's long axis is a, its polar and spacer layers alternate along b, and its polar axis is c. Space groups are those of the pure oxides. Each phase was tested for a plateau by relaxing its atoms further, towards 0.001 eV/Å, and then its cell if they moved, and any fall of over 0.5 meV per formula unit was kept. The cations are in one fixed quasi-random arrangement. Coordinations are Hoppe's effective ones, with their weighted bond lengths. PET-MAD tried each compensating vacancy or guest anion on each site in turn, separately in each stress-free phase. With several such vacancies that reaches only a few of their arrangements, so a phase's lowest one may lie several to tens of meV per formula unit under the one that is given. The search for the tetragonal phase leans against forms in which Hf and Zr lose their eighth bond, and of two searches for a sevenfold phase, one that keeps it whole is preferred to one that half collapses. Two cells' levels are lined up by the mean electrostatic potential at their O atoms. There is no vibrational, surface or interface energy.", "known_errors": ["The checks against measurements give mean differences, for r²SCAN+rVV10 unless another method is named. Our marks were set beforehand. A value's is in brackets, and changes between compositions or stresses have to be within 50% of their size, with 80% going the right way.", "The polar phase's lattice constants, against measured ones of HfO2 with Ce, Y or Zr and of ZrO2: 0.6% off on 16 values (mark 1%). This met our marks.", "The HSE06 gap, against a film of Hf0.5Zr0.5O2: 6% too high on 1 value (mark 10%). This met our marks.", "The tetragonal phase's energy over the monoclinic's at 0 K, against the heats of that change in hot HfO2 and ZrO2: 28% too high on 2 values (mark 30%); the change is 98% off. This missed our marks.", "Whether the dopants with which one lab found a high remanent polarisation (Y, La, Sr, Ba, Nd, Sm and Er) favour polar over monoclinic HfO2, at 6.25%, more than those with a low one (Al, Ga, In, Mg, Co and Ni): 42 of 42 pairs go the right way. This met our marks. The order within either group wasn't tested.", "Which way HfO2's phases move with more Y, Sr, Ba, Mg or Ce, against experiment: 5 of 6 go the right way. This met our marks. The wrong one is Mg's.", "Other dopants weren't checked, nor the effects of vacancies or strain.", "VASP's r²SCAN+rVV10 differs by 6% on 23 energies (of 36 meV per formula unit on average).", "In undoped crystals, on 33 energies (of 47 meV per formula unit on average), the differences from the RPA are 6% for r²SCAN+rVV10, 33% for r²SCAN, 13% for PBEsol, 35% for LDA and 50% for HSE06.", "A doped cell's stress-free phases are searched twice, the second time harder. So a lower form may remain.", "Another quasi-random arrangement of the dopants changed 84 energies between phases by 24% on average, and 28 meV per formula unit at most."], "doubts": ["Some of these results are doubtful; see the notes after them."], "energy_over_the_polar_phase_meV_per_formula_unit": {"monoclinic (P2₁/c)": {"r²SCAN+rVV10": -26.0, "r²SCAN": -43.6, "PBEsol": -42.7, "LDA": -30.2, "HSE06": -51.9, "methods_agree_on_the_sign": "yes"}, "antipolar orthorhombic (Pbca)": {"r²SCAN+rVV10": -6.0, "r²SCAN": -4.3, "PBEsol": -3.9, "LDA": -3.7, "HSE06": -2.5, "methods_agree_on_the_sign": "yes"}, "tetragonal (P4₂/nmc)": {"r²SCAN+rVV10": 3.5, "PBEsol": 4.0, "LDA": -9.4, "HSE06": 4.4, "methods_agree_on_the_sign": "no among these, but there is no value in r²SCAN"}}, "lowest_of_these": {"r²SCAN+rVV10": "monoclinic", "r²SCAN": "monoclinic", "PBEsol": "monoclinic", "LDA": "monoclinic", "HSE06": "monoclinic"}, "r²SCAN+rVV10_over_the_polar_phase_in_two_other_quasi_random_arrangements_searched_once_meV_per_formula_unit": [{"monoclinic": -35.2, "antipolar": -28.1, "tetragonal": -9.0}, {"monoclinic": -30.5, "antipolar": -12.1, "tetragonal": 2.0}], "changes": {"from": "HfO2, stress-free", "the monoclinic (P2₁/c) phase's energy over the polar phase's, in meV per formula unit": {"r²SCAN+rVV10": 18.2, "r²SCAN": 18.1, "PBEsol": 18.1, "LDA": 19.4, "HSE06": 17.4, "methods_agree_on_the_sign": "yes"}, "the antipolar orthorhombic (Pbca) phase's energy over the polar phase's, in meV per formula unit": {"r²SCAN+rVV10": 13.8, "r²SCAN": 11.7, "PBEsol": 12.8, "LDA": 14.9, "HSE06": 10.9, "methods_agree_on_the_sign": "yes"}, "the tetragonal (P4₂/nmc) phase's energy over the polar phase's, in meV per formula unit": {"r²SCAN+rVV10": -77.8, "PBEsol": -71.3, "LDA": -77.7, "HSE06": -72.8, "methods_agree_on_the_sign": "yes among these, but there is no value in r²SCAN"}, "the polar phase's gap, in eV": {"r²SCAN+rVV10": -0.73, "r²SCAN": -0.68, "PBEsol": -0.59, "LDA": -0.58, "HSE06": -0.73, "methods_agree_on_the_sign": "yes"}, "the polar phase's last filled and first empty levels, in eV": {"HSE06": [0.05, -0.68]}}, "phases": {"polar orthorhombic (Pca2₁)": {"search": "PET-MAD relaxed 171 starts, of which 168 kept this phase, and r²SCAN+rVV10 refined 18.", "r²SCAN+rVV10": {"a_b_c_A": [5.231, 5.045, 5.094], "volume_per_cation_site_A3": 33.61, "by_element": {"Lu": {"coordination": 6.7, "bond_A": 2.248, "bader_charge_e": 2.22}, "Hf": {"coordination": 6.5, "bond_A": 2.123, "bader_charge_e": 2.72}, "O": {"coordination": 3.4, "bond_A": 2.134, "bader_charge_e": -1.37}}, "mean_anion_shifts_from_fluorite_A": {"tetragonal_along_a": 0.309, "polar_along_c": 0.242, "antipolar_along_c": 0.239}, "rms_shift_from_the_pure_phase_A": 0.17}, "r²SCAN": {"a_b_c_A": [5.249, 5.057, 5.109]}, "PBEsol": {"a_b_c_A": [5.228, 5.045, 5.092]}, "LDA": {"a_b_c_A": [5.176, 5.005, 5.048]}, "gap_eV": {"r²SCAN+rVV10": 4.25, "r²SCAN": 4.3, "PBEsol": 3.79, "LDA": 3.79, "HSE06": 5.41}, "lowest_sites_found": [{"what": "anion vacancy", "bonded_sites": ["Hf", "Hf", "Lu"], "nearest_dopant_A": 2.0, "nearest_vacancy_A": 5.8}, {"what": "anion vacancy", "bonded_sites": ["Hf", "Hf", "Hf"], "nearest_dopant_A": 3.4, "nearest_vacancy_A": 5.8}]}, "monoclinic (P2₁/c)": {"search": "PET-MAD relaxed 171 starts, of which 171 kept this phase, and r²SCAN+rVV10 refined 18.", "r²SCAN+rVV10": {"a_b_c_A": [5.302, 5.145, 5.181], "angles_deg": [90.0, 90.0, 99.3], "volume_per_cation_site_A3": 34.86, "by_element": {"Lu": {"coordination": 6.5, "bond_A": 2.219, "bader_charge_e": 2.21}, "Hf": {"coordination": 6.5, "bond_A": 2.119, "bader_charge_e": 2.71}, "O": {"coordination": 3.4, "bond_A": 2.129, "bader_charge_e": -1.37}}}, "r²SCAN": {"a_b_c_A": [5.325, 5.164, 5.185], "angles_deg": [90.0, 90.0, 99.5]}, "PBEsol": {"a_b_c_A": [5.303, 5.147, 5.179], "angles_deg": [90.0, 90.0, 99.6]}, "LDA": {"a_b_c_A": [5.251, 5.1, 5.14], "angles_deg": [90.0, 90.0, 99.6]}, "gap_eV": {"r²SCAN+rVV10": 4.05, "r²SCAN": 4.14, "PBEsol": 3.67, "LDA": 3.59, "HSE06": 5.23}, "last_filled_and_first_empty_levels'_shifts_from_the_polar_phase_eV": {"HSE06": [-0.03, -0.21]}, "lowest_sites_found": [{"what": "anion vacancy", "bonded_sites": ["Hf", "Hf", "Lu"], "nearest_dopant_A": 2.0, "nearest_vacancy_A": 5.6}, {"what": "anion vacancy", "bonded_sites": ["Hf", "Hf", "Hf"], "nearest_dopant_A": 3.6, "nearest_vacancy_A": 5.6}]}, "antipolar orthorhombic (Pbca)": {"search": "PET-MAD relaxed 171 starts, of which 171 kept this phase, and r²SCAN+rVV10 refined 18.", "r²SCAN+rVV10": {"a_b_c_A": [5.232, 5.028, 5.096], "volume_per_cation_site_A3": 33.52, "by_element": {"Lu": {"coordination": 6.6, "bond_A": 2.242, "bader_charge_e": 2.22}, "Hf": {"coordination": 6.6, "bond_A": 2.125, "bader_charge_e": 2.72}, "O": {"coordination": 3.4, "bond_A": 2.134, "bader_charge_e": -1.37}}}, "r²SCAN": {"a_b_c_A": [5.243, 5.043, 5.111]}, "PBEsol": {"a_b_c_A": [5.23, 5.028, 5.094]}, "LDA": {"a_b_c_A": [5.185, 4.985, 5.049]}, "gap_eV": {"r²SCAN+rVV10": 4.3, "r²SCAN": 4.4, "PBEsol": 3.84, "LDA": 3.79, "HSE06": 5.45}, "last_filled_and_first_empty_levels'_shifts_from_the_polar_phase_eV": {"HSE06": [-0.1, -0.06]}, "lowest_sites_found": [{"what": "anion vacancy", "bonded_sites": ["Hf", "Hf", "Lu"], "nearest_dopant_A": 2.0, "nearest_vacancy_A": 5.2}, {"what": "anion vacancy", "bonded_sites": ["Hf", "Hf", "Hf"], "nearest_dopant_A": 3.5, "nearest_vacancy_A": 5.2}]}, "tetragonal (P4₂/nmc)": {"search": "PET-MAD relaxed 171 starts, of which 171 kept this phase, and r²SCAN+rVV10 refined 18.", "r²SCAN+rVV10": {"a_b_c_A": [5.125, 5.077, 5.081], "volume_per_cation_site_A3": 33.05, "by_element": {"Lu": {"coordination": 7.4, "bond_A": 2.278, "bader_charge_e": 2.23}, "Hf": {"coordination": 6.8, "bond_A": 2.142, "bader_charge_e": 2.73}, "O": {"coordination": 3.5, "bond_A": 2.156, "bader_charge_e": -1.38}}, "rms_shift_from_the_pure_phase_A": 0.22, "share_of_Hf_and_Zr_with_eight_bonds_of_those_that_vacancies_allow": 0.76}, "PBEsol": {"a_b_c_A": [5.121, 5.076, 5.08]}, "LDA": {"a_b_c_A": [5.066, 5.031, 5.033]}, "gap_eV": {"r²SCAN+rVV10": 4.76, "PBEsol": 4.2, "LDA": 4.11, "HSE06": 6.02}, "last_filled_and_first_empty_levels'_shifts_from_the_polar_phase_eV": {"HSE06": [-0.02, 0.58]}, "lowest_sites_found": [{"what": "anion vacancy", "bonded_sites": ["Hf", "Hf", "Hf", "Hf"], "nearest_dopant_A": 4.0, "nearest_vacancy_A": 5.2}, {"what": "anion vacancy", "bonded_sites": ["Hf", "Hf", "Hf", "Lu"], "nearest_dopant_A": 2.1, "nearest_vacancy_A": 5.2}]}, "non-polar orthorhombic (Pbcn)": {"search": "PET-MAD relaxed 315 starts, of which 188 kept this phase, and r²SCAN+rVV10 refined 18.", "not_found": "In r²SCAN+rVV10 it relaxed to a structure nearer to the tetragonal phase. It ended 0.30 Å rms from the pure tetragonal phase, with 0 atoms over 0.7 Å from its sites, and 40% of the way to the polar phase. That end lies at +18.3 meV per formula unit from the polar phase."}}, "r²SCAN+rVV10_structure_of_the_polar_phase": {"cell_A": [[10.462, 0.0, 0.0], [0.0, 10.091, 0.0], [0.0, 0.0, 10.188]], "fractional_positions": {"Lu": "0.0155 0.0048 0.9993; 0.2361 0.5202 0.2712; 0.5044 0.5142 0.4986; 0.4848 0.7422 0.7498", "Hf": "0.0172 0.0098 0.4941; 0.9855 0.2424 0.2446; 0.9817 0.2416 0.7510; 0.0210 0.5066 0.0039; 0.0081 0.5052 0.5053; 0.9831 0.7419 0.2482; 0.9798 0.7390 0.7512; 0.2353 0.0108 0.2487; 0.2357 0.0073 0.7412; 0.2591 0.2300 0.9823; 0.2655 0.2441 0.4994; 0.2321 0.5081 0.7508; 0.2650 0.7401 0.9999; 0.2416 0.7453 0.5161; 0.5178 0.0066 0.0010; 0.5234 0.0208 0.5190; 0.5035 0.2360 0.2567; 0.4879 0.2482 0.7570; 0.5169 0.5072 0.9922; 0.4903 0.7364 0.2316; 0.7387 0.0042 0.2497; 0.7384 0.0073 0.7535; 0.7677 0.2418 0.0007; 0.7707 0.2446 0.4973; 0.7308 0.5076 0.2487; 0.7317 0.5102 0.7460; 0.7689 0.7361 0.9940; 0.7618 0.7395 0.4967", "O": "0.1407 0.1479 0.1221; 0.1208 0.1508 0.3716; 0.1347 0.1414 0.6188; 0.1228 0.1445 0.8633; 0.0838 0.4026 0.1785; 0.1771 0.4155 0.4533; 0.0627 0.4093 0.6871; 0.1859 0.4060 0.9324; 0.1306 0.6523 0.1278; 0.1047 0.6460 0.3839; 0.1220 0.6407 0.6325; 0.1158 0.6397 0.8779; 0.0707 0.9101 0.1874; 0.1859 0.9131 0.4211; 0.0787 0.8965 0.6616; 0.1872 0.8977 0.9071; 0.3846 0.1391 0.1277; 0.3777 0.0950 0.3803; 0.3885 0.1244 0.6269; 0.3680 0.0966 0.8736; 0.3962 0.3596 0.3738; 0.3189 0.3447 0.6751; 0.4269 0.3383 0.9313; 0.3863 0.5987 0.1271; 0.3671 0.6713 0.3806; 0.3616 0.6105 0.6264; 0.3643 0.6021 0.8794; 0.3241 0.8509 0.1735; 0.3402 0.8707 0.6361; 0.4347 0.8383 0.9407; 0.6408 0.1393 0.1279; 0.6233 0.1416 0.3809; 0.6376 0.1498 0.6260; 0.6156 0.1433 0.8780; 0.5637 0.4022 0.1664; 0.6718 0.3966 0.4146; 0.5661 0.4105 0.6818; 0.6809 0.4036 0.9225; 0.6330 0.6399 0.1185; 0.6150 0.6465 0.3639; 0.6339 0.6442 0.6188; 0.6239 0.6403 0.8740; 0.5659 0.9136 0.1809; 0.6592 0.8994 0.4263; 0.5748 0.9207 0.6825; 0.6829 0.9092 0.9315; 0.8824 0.1080 0.1293; 0.8679 0.1040 0.3759; 0.8875 0.1037 0.6246; 0.8635 0.1122 0.8733; 0.8211 0.3447 0.1764; 0.9319 0.3405 0.4233; 0.8188 0.3432 0.6716; 0.9363 0.3380 0.9323; 0.8836 0.6039 0.1243; 0.8604 0.6028 0.3750; 0.8781 0.6074 0.6248; 0.8690 0.5973 0.8732; 0.8162 0.8385 0.1746; 0.9245 0.8452 0.4242; 0.8190 0.8423 0.6749; 0.9272 0.8338 0.9205"}}, "notes_on_the_results": {"doubts": ["In r²SCAN, the tetragonal phase distorted past our own limits for counting it as that phase. It ended 0.42 Å rms from the pure cubic phase, with 10 atoms over 0.7 Å from its sites, and 17% of the way to the monoclinic phase."]}, "run_times": ["one phase's search with PET-MAD, and its r²SCAN+rVV10 relaxations in our DFT code, 20 runs (94 atoms): 584 to 7,107 s each on 8 vCPUs (AMD EPYC).", "tighter r²SCAN+rVV10 relaxations of the phases in our DFT code, 12 runs (94 atoms): 92 to 280 s each on 8 vCPUs (Intel Xeon).", "r²SCAN+rVV10 single points in our DFT code, with a search for lower electronic states and Bader charges (94 atoms): 1,251 s on 16 vCPUs (AMD EPYC).", "the phases, bands and saddle relaxed again in r²SCAN, in our DFT code, with steps from PET-MAD (94 atoms): 3,365 s on 8 vCPUs (Intel Xeon).", "tighter r²SCAN relaxations of the phases in our DFT code (94 atoms): 205 s on 8 vCPUs (Intel Xeon).", "r²SCAN single points in our DFT code, with a search for lower electronic states (94 atoms): 482 s on 16 vCPUs (Intel Xeon 6975P-C).", "the phases, bands and saddle relaxed again in PBEsol, in our DFT code, with steps from PET-MAD (94 atoms): 1,899 s on 8 vCPUs (Intel Xeon).", "tighter PBEsol relaxations of the phases in our DFT code (94 atoms): 611 s on 8 vCPUs (Intel Xeon).", "PBEsol single points in our DFT code, with a search for lower electronic states (94 atoms): 100 s on 16 vCPUs (AMD EPYC).", "the phases, bands and saddle relaxed again in LDA, in our DFT code, with steps from PET-MAD (94 atoms): 1,820 s on 8 vCPUs (AMD EPYC).", "tighter LDA relaxations of the phases in our DFT code (94 atoms): 572 s on 8 vCPUs (Intel Xeon).", "LDA single points in our DFT code, with a search for lower electronic states (94 atoms): 220 s on 16 vCPUs (Intel Xeon).", "HSE06 single points in our DFT code, with a search for lower electronic states (94 atoms): 6,122 s on 16 vCPUs (Intel Xeon).", "r²SCAN+rVV10 single points in our DFT code, with a search for lower electronic states, 2 runs (94 atoms): 120 to 130 s each on 16 vCPUs (AMD EPYC).", "HSE06 single points in our DFT code, with a search for lower electronic states (94 atoms): 15 s on one H100."]}